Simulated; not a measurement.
{"formula": "Dy3Os", "space_group": "Pnma", "property": "electric field gradients and quadrupole couplings", "method": {"name": "r²SCAN", "program": "our DFT code", "known_error": "These runs use's own PAW data, which differ from the ground state's."}, "notes": ["The gradients are for atoms at rest. Vzz is the tensor's principal value of largest size. A coupling is the size of eQVzz/h, for the isotope's tabulated quadrupole moment Q (Stone, IAEA, INDC(NDS)-0833, 2021). A site's number counts its element's sites in the structure's order.", "Spin–orbit coupling is left out, which can move the gradients at and beside Os. In our tests it moved some heavy elements' by next to nothing, and Bi's in Bi₂Se₃ by over half.", "We haven't compared a gradient at Os with measurement, so the known error doesn't cover it.", "In our tests on five metals of lanthanides with 4f in the core, each relaxed in both codes, our DFT code's and VASP's gradients at atoms other than the lanthanide and Pt differed by up to a quarter, and small ones and their asymmetries by more.", "Any hyperfine field from the 4f moments of Dy is left out.", "The remaining notes are on the crystal's structure and ground state.", "Dy is calculated as trivalent, with its 4f electrons held in the core, so their moment and levels are left out. Its PAW file is pslibrary's, regenerated with an added f projector that was set by agreement with VASP.", "The ground state's values with spin–orbit coupling are our DFT code's without it, plus the changes that VASP finds in r²SCAN, since our DFT code can't add it with our PAW files that hold 4f electrons in the core."], "caution": "Some of these results are doubtful; see the notes after them.", "structure": {"cell": {"a": 7.348, "b": 9.024, "c": 6.325}, "sites": [["Dy", "4c", 0.0423, 0.25, 0.129], ["Dy", "8d", 0.1739, 0.0637, 0.6696], ["Os", "4c", 0.3845, 0.25, 0.9639]], "relaxed_in": "r²SCAN", "starting_structure": "a calculated one from the Materials Project"}, "values": {"sites": {"Dy1": {"Vzz_1e21_V_per_m2": null}, "Dy2": {"Vzz_1e21_V_per_m2": null}, "Os": {"Vzz_1e21_V_per_m2": 14.0, "asymmetry": 0.08, "Vzz_axis": "at 16° to its shortest bond (to Dy)", "isotope": "189Os", "quadrupole_coupling_size_MHz": 292, "highest_NQR_line_MHz": 146}}}, "ground_state": {"method": "r²SCAN", "program": "our DFT code", "energy_above_hull_meV_per_atom": null, "magnetic_order_without_4f_moments": null}, "notes_on_the_results": {"notes": ["In 10²¹ V/m², Vzz comes out as −11.2 (asymmetry 0.82) at Dy1 and −12.4 (asymmetry 0.92) at Dy2. That isn't given as a value, since the 4f electrons are frozen as a round shell, which leaves out their own gradient.", "Among the atoms of Os, Vzz lies along 2 different directions.", "By Löwdin's projections in our DFT code, Os's d orbitals hold 7.30 electrons, and dxy + dx²−y² − (dxz + dyz)/2 − dz² is −0.03, with z along the axis of Vzz. These counts move charge from anions to cations, so they compare only between sites with like neighbours, and to about 0.03 electron. A positive imbalance makes Vzz more positive, but uneven p orbitals, which aren't counted, often outweigh it.", "Where the asymmetry is near 1, Vzz's sign and axis say little.", "The remaining notes are on the crystal's structure and ground state.", "We don't give the energy above the hull, which is in doubt."]}, "run_times": {"this_property": ["Our DFT code, r²SCAN single point with electric field gradients (16 atoms, 420 k-points): 3.3 min on 4 vCPUs (Intel Xeon).", "Our DFT code, r²SCAN single point with electric field gradients on a coarser k-mesh as a check (16 atoms, 240 k-points): 56 s on 4 vCPUs (Intel Xeon).", "Our DFT code, r²SCAN single point (16 atoms, 240 k-points): 22 s on 16 vCPUs (AMD EPYC).", "Together these used 23 vCPU-minutes."]}}